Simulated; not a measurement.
{"material": "amorphous Al₀.₇Y₀.₃O₁.₅ on Si", "family": "amorphous insulators on silicon, germanium and other cubic channels", "design": {"channel": "Si", "host": "Al", "guest": "Y", "share": 0.3, "nitrogen": 0}, "what": "one periodic stack of amorphous Al₀.₇Y₀.₃O₁.₅ and Si(001), with two interfaces", "formula": "Al35Y15O91Si88", "method": "A stack is periodic, with two abrupt interfaces on Si(001), and has no native oxide, interlayer, hydrogen or fixed charge. The insulator has just enough extra anions to take the electrons of the faces' cut bonds. The insulator was melted and quenched between the faces by the learned potential PET-MAD, with every mass set to 25 u, under restraints that keep the channel whole, its back bonds free of anions, the anions apart and the film unpolarised. Then r²SCAN relaxed it for up to about eight steps at one k-point, with the channel's inner planes held, and lined up the two sides by the potentials at their atoms. The insulator's edges are medians over 6 cells of the glass alone, which PET-MAD quenched and r²SCAN relaxed. They are from PBE0 with 1/ε∞ of exact exchange, in one snapshot of PET-MAD's zero-point and 300 K vibrations. The channel's edges are HSE06's at r²SCAN's lattice, with the valence edge raised as spin–orbit coupling raises r²SCAN's. The code is our DFT code, but for the channel's lattice and spin–orbit shift and the glass's ε∞, which are VASP's.", "check_against_measurements": {"summary": "This method failed its check, against internal photoemission from one group on 12 channels and photoemission from seven groups on silicon. Between channels, a change in the insulator's conduction edge over the channel's valence edge was 0.68 eV off (root mean square), where 0.5 was allowed and predicting no change gives 0.70. A change of insulator was 0.69 eV off for electrons, against 0.64, and 0.87 for holes, against 0.92. Without silica, both were about twice as far off as predicting no change. Against internal photoemission, the conduction edges of insulators other than silica lay 0.5 eV too low on silicon, on average, and 0.5 eV too high on germanium. Barriers for holes were 0.7 eV too high on average, and Al₂O₃'s and HfO₂'s on silicon 0.9 to 2.3 eV too high. Nine of the alloy channels weren't compared, SiGe among them. The channel's gap, which the barrier for electrons subtracts, is unchecked, as are the density, the permittivity and the bonds.", "properties": {}}, "caveats": ["The potential feels no long-range field, and it sets where the ions near the interface end up, and so the interface's dipole. Melting eight pairs again in r²SCAN moved their mean barriers by up to 0.7 eV, and the standard errors leave that out.", "A stack has a gap if r²SCAN gives it over 0.3 eV at its one k-point. The others are averaged in, and the mean is unsound if they are the majority.", "By our own rule, a cell is partly crystallised if its cations' strongest Bragg peak is over half a perfect crystal's. Glassy ones have 0.15 to 0.4 of it, and some lie between.", "The hybrid's gaps of these glasses can miss those of real films by about 2 eV either way. Silica's is 9.9 eV against a measured 8.9 (Afanas'ev and Stesmans, 2000)."], "why_null": "On silicon, melts by this potential put the conduction edges of Al₂O₃, AlN and ZrO₂ 0.9 to 1.7 eV below those from internal photoemission, so such melts' barriers are left null where the cations are mostly Al or mostly Zr.", "against_photoemission": "This very pair wasn't compared. In the check's Al₂O₃ on Si, the insulator's conduction edge over the channel's valence edge is 1.37 eV below the median of 4 series of measurements (whose values span 0.6 eV), and the barrier for holes is 1.87 eV above the median of 6 series of measurements (whose values span 1.0 eV). This design may miss by another amount.", "this_stack": {"electron_barrier_ev": null, "hole_barrier_ev": null, "r2scan_gap_at_one_k_point_ev": 1.153}, "mean_of_all_stacks": {"electron_barrier_ev": null, "hole_barrier_ev": null, "percent_with_a_gap": 100.0}, "partly_crystallised": false, "strongest_bragg_peak_of_the_cations": 0.171, "mean_atom_of_the_channel_faces": {"bonds_to_insulator_anions": 1.938, "bonds_to_insulator_cations": 0.0, "bonds_along_the_face": 0.125, "share_with_under_four_bonds": 0.0}, "largest_force_left_ev_angstrom": 0.045, "quench_ps": 13.8, "structure_from_learned_potential": {"lattice_angstrom": [[10.88, 0.0, 0.0], [0.0, 10.88, 0.0], [0.0, 0.0, 30.723]], "sites_fractional": [["Si", 0.0096, 0.0267, 0.4447], ["Si", 0.22, 0.2315, 0.4434], ["Si", 0.0232, 0.5192, 0.4394], ["Si", 0.2377, 0.7257, 0.4386], ["Si", 0.5144, 0.007, 0.4526], ["Si", 0.7102, 0.2332, 0.4486], ["Si", 0.5113, 0.4966, 0.4458], ["Si", 0.7212, 0.702, 0.4504], ["Si", 0.1211, 0.3699, 0.3967], ["Si", 0.3742, 0.1181, 0.4045], ["Si", 0.124, 0.8803, 0.4016], ["Si", 0.3818, 0.6171, 0.3986], ["Si", 0.6186, 0.3685, 0.3983], ["Si", 0.8677, 0.1346, 0.4025], ["Si", 0.6227, 0.8645, 0.4066], ["Si", 0.868, 0.6202, 0.4001], ["Si", 0.9932, 0.2479, 0.3541], ["Si", 0.2505, 0.9997, 0.3559], ["Si", 0.9956, 0.7525, 0.3564], ["Si", 0.252, 0.4963, 0.3542], ["Si", 0.492, 0.2445, 0.3554], ["Si", 0.7477, 0.9954, 0.3586], ["Si", 0.5024, 0.7503, 0.3559], ["Si", 0.7482, 0.4947, 0.3547], ["Si", 0.125, 0.125, 0.3099], ["Si", 0.375, 0.375, 0.3099], ["Si", 0.125, 0.625, 0.3099], ["Si", 0.375, 0.875, 0.3099], ["Si", 0.625, 0.125, 0.3099], ["Si", 0.875, 0.375, 0.3099], ["Si", 0.625, 0.625, 0.3099], ["Si", 0.875, 0.875, 0.3099], ["Si", 0.0, 0.0, 0.2656], ["Si", 0.25, 0.25, 0.2656], ["Si", 0.0, 0.5, 0.2656], ["Si", 0.25, 0.75, 0.2656], ["Si", 0.5, 0.0, 0.2656], ["Si", 0.75, 0.25, 0.2656], ["Si", 0.5, 0.5, 0.2656], ["Si", 0.75, 0.75, 0.2656], ["Si", 0.125, 0.375, 0.2213], ["Si", 0.375, 0.125, 0.2213], ["Si", 0.125, 0.875, 0.2213], ["Si", 0.375, 0.625, 0.2213], ["Si", 0.625, 0.375, 0.2213], ["Si", 0.875, 0.125, 0.2213], ["Si", 0.625, 0.875, 0.2213], ["Si", 0.875, 0.625, 0.2213], ["Si", 0.0, 0.25, 0.1771], ["Si", 0.25, 0.0, 0.1771], ["Si", 0.0, 0.75, 0.1771], ["Si", 0.25, 0.5, 0.1771], ["Si", 0.5, 0.25, 0.1771], ["Si", 0.75, 0.0, 0.1771], ["Si", 0.5, 0.75, 0.1771], ["Si", 0.75, 0.5, 0.1771], ["Si", 0.125, 0.125, 0.1328], ["Si", 0.375, 0.375, 0.1328], ["Si", 0.125, 0.625, 0.1328], ["Si", 0.375, 0.875, 0.1328], ["Si", 0.625, 0.125, 0.1328], ["Si", 0.875, 0.375, 0.1328], ["Si", 0.625, 0.625, 0.1328], ["Si", 0.875, 0.875, 0.1328], ["Si", 0.004, 0.0028, 0.0856], ["Si", 0.246, 0.2569, 0.0896], ["Si", 0.9953, 0.5001, 0.0863], ["Si", 0.2534, 0.756, 0.0901], ["Si", 0.4958, 0.0044, 0.0885], ["Si", 0.7524, 0.2522, 0.0866], ["Si", 0.4976, 0.5011, 0.0906], ["Si", 0.7471, 0.7595, 0.0898], ["Si", 0.1392, 0.3861, 0.0416], ["Si", 0.3778, 0.1442, 0.0466], ["Si", 0.1561, 0.8961, 0.044], ["Si", 0.3871, 0.6385, 0.0478], ["Si", 0.6342, 0.3974, 0.0458], ["Si", 0.8735, 0.1232, 0.0392], ["Si", 0.6239, 0.8841, 0.0442], ["Si", 0.8754, 0.6421, 0.0458], ["Si", 0.9673, 0.2408, 0.985], ["Si", 0.2942, 0.0192, 0.9923], ["Si", 0.03, 0.7572, 0.0105], ["Si", 0.2366, 0.5511, 0.0058], ["Si", 0.5178, 0.26, 0.006], ["Si", 0.7094, 0.0319, 0.9964], ["Si", 0.5491, 0.7166, 0.006], ["Si", 0.709, 0.5671, 0.0047], ["O", 0.4171, 0.9816, 0.9655], ["O", 0.2058, 0.0888, 0.9565], ["Y", 0.7225, 0.4689, 0.8437], ["O", 0.0224, 0.8946, 0.7972], ["Al", 0.3921, 0.4064, 0.6244], ["O", 0.8777, 0.8634, 0.5668], ["O", 0.2652, 0.4393, 0.8809], ["Al", 0.8844, 0.8633, 0.6236], ["O", 0.5495, 0.5896, 0.7027], ["O", 0.3194, 0.0573, 0.6274], ["O", 0.8514, 0.643, 0.8193], ["O", 0.8021, 0.92, 0.8448], ["Al", 0.6542, 0.1829, 0.5368], ["O", 0.122, 0.6717, 0.899], ["O", 0.2778, 0.7758, 0.5771], ["Al", 0.0349, 0.4947, 0.5414], ["Al", 0.0792, 0.0108, 0.675], ["O", 0.7792, 0.9664, 0.6456], ["Y", 0.4917, 0.3963, 0.7298], ["O", 0.9035, 0.4838, 0.8867], ["Y", 0.2562, 0.3087, 0.9354], ["Al", 0.8264, 0.3655, 0.6881], ["Al", 0.5301, 0.0008, 0.9248], ["O", 0.7807, 0.2142, 0.6661], ["O", 0.3898, 0.6649, 0.8798], ["Y", 0.4853, 0.1135, 0.8102], ["Al", 0.0946, 0.0885, 0.9142], ["O", 0.6196, 0.5915, 0.4673], ["Al", 0.2238, 0.5826, 0.7843], ["Al", 0.2374, 0.6338, 0.6051], ["O", 0.965, 0.379, 0.7143], ["Al", 0.7149, 0.2736, 0.7705], ["Y", 0.3959, 0.0868, 0.6954], ["O", 0.135, 0.6171, 0.444], ["O", 0.6063, 0.5228, 0.7878], ["O", 0.5181, 0.353, 0.6563], ["O", 0.7255, 0.3172, 0.9101], ["O", 0.0484, 0.949, 0.8897], ["O", 0.9278, 0.9703, 0.4831], ["Y", 0.9014, 0.2318, 0.5974], ["Al", 0.0297, 0.7999, 0.9146], ["Y", 0.7634, 0.126, 0.8801], ["O", 0.0756, 0.1542, 0.6443], ["Al", 0.0342, 0.7242, 0.6682], ["Y", 0.2094, 0.9046, 0.7696], ["Al", 0.2113, 0.1889, 0.8245], ["O", 0.8529, 0.371, 0.7995], ["O", 0.8135, 0.6434, 0.7297], ["O", 0.5641, 0.1031, 0.6492], ["O", 0.3397, 0.2607, 0.722], ["Al", 0.6282, 0.2461, 0.638], ["O", 0.5642, 0.2215, 0.7548], ["Al", 0.781, 0.7591, 0.8539], ["Al", 0.6637, 0.6099, 0.7423], ["O", 0.4622, 0.3042, 0.9569], ["Al", 0.2219, 0.1805, 0.6167], ["O", 0.0378, 0.8784, 0.6436], ["O", 0.9066, 0.5853, 0.5626], ["O", 0.7217, 0.9697, 0.7338], ["O", 0.9345, 0.1297, 0.8392], ["O", 0.3729, 0.5689, 0.6272], ["O", 0.5154, 0.8976, 0.8823], ["O", 0.2526, 0.1914, 0.5599], ["O", 0.2962, 0.7284, 0.7824], ["Al", 0.1977, 0.721, 0.5298], ["Y", 0.5322, 0.6845, 0.6408], ["O", 0.7288, 0.5412, 0.9531], ["O", 0.2579, 0.3266, 0.6391], ["O", 0.1697, 0.5042, 0.7393], ["O", 0.7783, 0.0943, 0.5537], ["O", 0.2923, 0.7528, 0.4863], ["Al", 0.5629, 0.2991, 0.9094], ["O", 0.1079, 0.1378, 0.4684], ["Al", 0.8251, 0.5743, 0.6132], ["O", 0.2722, 0.0435, 0.814], ["O", 0.8378, 0.1787, 0.7521], ["O", 0.6187, 0.1538, 0.9946], ["Al", 0.8116, 0.0789, 0.7051], ["O", 0.0176, 0.1031, 0.554], ["Al", 0.9847, 0.6074, 0.8609], ["O", 0.5189, 0.7375, 0.9554], ["O", 0.358, 0.2614, 0.8258], ["O", 0.3646, 0.505, 0.7984], ["Y", 0.6134, 0.4586, 0.5429], ["Al", 0.262, 0.5904, 0.9028], ["Al", 0.9448, 0.2329, 0.7927], ["O", 0.8509, 0.4288, 0.6356], ["O", 0.9933, 0.8328, 0.9674], ["O", 0.8963, 0.3678, 0.9781], ["O", 0.6266, 0.1109, 0.4644], ["O", 0.2516, 0.2933, 0.4914], ["O", 0.7082, 0.3937, 0.7258], ["Al", 0.8282, 0.4306, 0.9329], ["Al", 0.3831, 0.4093, 0.8432], ["O", 0.4722, 0.418, 0.4892], ["Y", 0.3959, 0.9631, 0.5656], ["O", 0.9681, 0.1623, 0.9394], ["O", 0.4579, 0.9745, 0.7561], ["O", 0.5498, 0.8607, 0.6811], ["O", 0.1105, 0.2945, 0.996], ["Al", 0.1168, 0.2122, 0.5279], ["O", 0.5237, 0.4119, 0.8716], ["O", 0.9867, 0.4775, 0.4876], ["O", 0.1228, 0.6443, 0.9968], ["O", 0.2757, 0.5123, 0.9561], ["O", 0.4341, 0.3932, 0.5696], ["O", 0.9047, 0.7355, 0.8894], ["O", 0.1771, 0.5683, 0.5547], ["O", 0.1696, 0.1976, 0.8817], ["O", 0.8772, 0.7076, 0.6422], ["O", 0.1042, 0.2454, 0.7853], ["O", 0.0361, 0.7376, 0.7245], ["Al", 0.9585, 0.9693, 0.84], ["O", 0.639, 0.6863, 0.8656], ["O", 0.1267, 0.6216, 0.6436], ["O", 0.035, 0.3368, 0.5559], ["O", 0.6665, 0.5854, 0.598], ["O", 0.2108, 0.0019, 0.7076], ["O", 0.7138, 0.2974, 0.4983], ["O", 0.6781, 0.2193, 0.8262], ["O", 0.0508, 0.7559, 0.5168], ["Al", 0.3793, 0.2839, 0.531], ["Y", 0.8767, 0.8347, 0.751], ["Al", 0.5831, 0.8903, 0.7359], ["O", 0.7836, 0.7351, 0.496], ["O", 0.6194, 0.76, 0.7669], ["Al", 0.618, 0.9546, 0.6398], ["Al", 0.9044, 0.7318, 0.5323], ["Y", 0.1589, 0.331, 0.7086], ["O", 0.09, 0.5781, 0.8176], ["Y", 0.9639, 0.5376, 0.7592], ["O", 0.9527, 0.0031, 0.7101], ["O", 0.6943, 0.9963, 0.944], ["O", 0.6802, 0.2888, 0.5844], ["O", 0.5462, 0.8735, 0.5978], ["Al", 0.9011, 0.0025, 0.5368], ["O", 0.5445, 0.1418, 0.8949], ["Al", 0.519, 0.7451, 0.9003], ["O", 0.454, 0.9561, 0.496], ["O", 0.4939, 0.1689, 0.5392], ["Y", 0.4759, 0.6769, 0.81]]}, "structure_after_r2scan": {"lattice_angstrom": [[10.88, 0.0, 0.0], [0.0, 10.88, 0.0], [0.0, 0.0, 30.723]], "sites_fractional": [["Si", 0.0051, 0.0226, 0.4416], ["Si", 0.2282, 0.2222, 0.4421], ["Si", 0.0273, 0.5152, 0.4375], ["Si", 0.234, 0.7282, 0.4406], ["Si", 0.5141, 0.9945, 0.4472], ["Si", 0.7014, 0.2278, 0.448], ["Si", 0.5158, 0.5177, 0.442], ["Si", 0.7372, 0.7158, 0.4417], ["Si", 0.1285, 0.3668, 0.397], ["Si", 0.3731, 0.1087, 0.4016], ["Si", 0.1234, 0.8788, 0.4008], ["Si", 0.3771, 0.6264, 0.3977], ["Si", 0.6129, 0.3685, 0.3989], ["Si", 0.8657, 0.138, 0.4019], ["Si", 0.6323, 0.8704, 0.401], ["Si", 0.8787, 0.6189, 0.3964], ["Si", 0.9956, 0.2499, 0.354], ["Si", 0.2485, 0.9956, 0.3541], ["Si", 0.9995, 0.7523, 0.3544], ["Si", 0.2528, 0.4984, 0.3539], ["Si", 0.4911, 0.2428, 0.3549], ["Si", 0.7507, 0.0011, 0.3559], ["Si", 0.5032, 0.7524, 0.3545], ["Si", 0.7477, 0.4928, 0.3546], ["Si", 0.125, 0.125, 0.3099], ["Si", 0.375, 0.375, 0.3099], ["Si", 0.125, 0.625, 0.3099], ["Si", 0.375, 0.875, 0.3099], ["Si", 0.625, 0.125, 0.3099], ["Si", 0.875, 0.375, 0.3099], ["Si", 0.625, 0.625, 0.3099], ["Si", 0.875, 0.875, 0.3099], ["Si", 0.0, 0.0, 0.2656], ["Si", 0.25, 0.25, 0.2656], ["Si", 0.0, 0.5, 0.2656], ["Si", 0.25, 0.75, 0.2656], ["Si", 0.5, 0.0, 0.2656], ["Si", 0.75, 0.25, 0.2656], ["Si", 0.5, 0.5, 0.2656], ["Si", 0.75, 0.75, 0.2656], ["Si", 0.125, 0.375, 0.2213], ["Si", 0.375, 0.125, 0.2213], ["Si", 0.125, 0.875, 0.2213], ["Si", 0.375, 0.625, 0.2213], ["Si", 0.625, 0.375, 0.2213], ["Si", 0.875, 0.125, 0.2213], ["Si", 0.625, 0.875, 0.2213], ["Si", 0.875, 0.625, 0.2213], ["Si", 0.0, 0.25, 0.1771], ["Si", 0.25, 0.0, 0.1771], ["Si", 0.0, 0.75, 0.1771], ["Si", 0.25, 0.5, 0.1771], ["Si", 0.5, 0.25, 0.1771], ["Si", 0.75, 0.0, 0.1771], ["Si", 0.5, 0.75, 0.1771], ["Si", 0.75, 0.5, 0.1771], ["Si", 0.125, 0.125, 0.1328], ["Si", 0.375, 0.375, 0.1328], ["Si", 0.125, 0.625, 0.1328], ["Si", 0.375, 0.875, 0.1328], ["Si", 0.625, 0.125, 0.1328], ["Si", 0.875, 0.375, 0.1328], ["Si", 0.625, 0.625, 0.1328], ["Si", 0.875, 0.875, 0.1328], ["Si", 0.0038, 0.0006, 0.0856], ["Si", 0.2467, 0.2535, 0.0892], ["Si", 0.9951, 0.4964, 0.0857], ["Si", 0.2543, 0.7531, 0.0892], ["Si", 0.4965, 0.0016, 0.088], ["Si", 0.7511, 0.2499, 0.0863], ["Si", 0.4979, 0.4993, 0.0901], ["Si", 0.7491, 0.7562, 0.089], ["Si", 0.1349, 0.3769, 0.0409], ["Si", 0.3729, 0.1356, 0.0452], ["Si", 0.1499, 0.8882, 0.043], ["Si", 0.3836, 0.6306, 0.0459], ["Si", 0.6289, 0.3899, 0.0446], ["Si", 0.8686, 0.1156, 0.0394], ["Si", 0.6199, 0.8756, 0.0432], ["Si", 0.8724, 0.6335, 0.0442], ["Si", 0.9619, 0.2259, 0.9838], ["Si", 0.2876, 0.0067, 0.9923], ["Si", 0.0275, 0.7465, 0.0084], ["Si", 0.2321, 0.5386, 0.0042], ["Si", 0.5128, 0.2501, 0.0043], ["Si", 0.7032, 0.0234, 0.9955], ["Si", 0.5468, 0.7067, 0.0043], ["Si", 0.7062, 0.5554, 0.003], ["O", 0.4099, 0.9639, 0.9657], ["O", 0.2005, 0.0717, 0.9546], ["Y", 0.712, 0.438, 0.8399], ["O", 0.0103, 0.8661, 0.7945], ["Al", 0.3763, 0.3619, 0.6215], ["O", 0.8576, 0.8305, 0.5648], ["O", 0.2559, 0.4139, 0.8792], ["Al", 0.8714, 0.8287, 0.6211], ["O", 0.5355, 0.5535, 0.6988], ["O", 0.3076, 0.0179, 0.6197], ["O", 0.8392, 0.617, 0.8161], ["O", 0.79, 0.8921, 0.8422], ["Al", 0.6357, 0.1475, 0.5318], ["O", 0.1133, 0.6456, 0.8953], ["O", 0.2732, 0.7291, 0.577], ["Al", 0.0156, 0.4619, 0.5381], ["Al", 0.0645, 0.9729, 0.6719], ["O", 0.7661, 0.9325, 0.6427], ["Y", 0.4784, 0.3616, 0.7266], ["O", 0.8907, 0.4596, 0.883], ["Y", 0.245, 0.2861, 0.9346], ["Al", 0.8118, 0.3302, 0.6845], ["Al", 0.5211, 0.9792, 0.9243], ["O", 0.7665, 0.1772, 0.663], ["O", 0.3809, 0.6428, 0.879], ["Y", 0.4699, 0.0819, 0.8066], ["Al", 0.0865, 0.0646, 0.9127], ["O", 0.6269, 0.6167, 0.4473], ["Al", 0.2103, 0.5516, 0.7811], ["Al", 0.2233, 0.5889, 0.6028], ["O", 0.9507, 0.347, 0.71], ["Al", 0.701, 0.2387, 0.7667], ["Y", 0.3796, 0.0535, 0.6904], ["O", 0.1376, 0.6133, 0.4481], ["O", 0.5938, 0.4906, 0.7845], ["O", 0.5025, 0.312, 0.6534], ["O", 0.7139, 0.2973, 0.9064], ["O", 0.0393, 0.9254, 0.8871], ["O", 0.9247, 0.9585, 0.4785], ["Y", 0.8748, 0.1932, 0.5942], ["Al", 0.0224, 0.7747, 0.9118], ["Y", 0.748, 0.0989, 0.8769], ["O", 0.059, 0.1133, 0.6406], ["Al", 0.0211, 0.6875, 0.6652], ["Y", 0.1977, 0.8733, 0.7668], ["Al", 0.1979, 0.1591, 0.8218], ["O", 0.8399, 0.3385, 0.7954], ["O", 0.7982, 0.6105, 0.7269], ["O", 0.5502, 0.0631, 0.6469], ["O", 0.3258, 0.2276, 0.7181], ["Al", 0.6125, 0.2055, 0.6358], ["O", 0.5502, 0.1868, 0.7515], ["Al", 0.7704, 0.7315, 0.8516], ["Al", 0.6473, 0.5796, 0.7389], ["O", 0.4541, 0.2893, 0.9549], ["Al", 0.2026, 0.1363, 0.6125], ["O", 0.0256, 0.8407, 0.6403], ["O", 0.8875, 0.5531, 0.559], ["O", 0.7077, 0.9334, 0.7305], ["O", 0.9206, 0.1011, 0.8365], ["O", 0.3578, 0.5225, 0.6245], ["O", 0.5078, 0.8782, 0.8808], ["O", 0.2222, 0.1583, 0.5548], ["O", 0.2834, 0.6972, 0.7799], ["Al", 0.1852, 0.6888, 0.5293], ["Y", 0.5117, 0.6494, 0.6376], ["O", 0.7225, 0.5249, 0.9515], ["O", 0.2422, 0.2814, 0.6349], ["O", 0.1561, 0.4699, 0.7367], ["O", 0.7594, 0.0586, 0.5472], ["O", 0.2788, 0.7574, 0.49], ["Al", 0.5516, 0.2768, 0.9071], ["O", 0.1047, 0.1338, 0.4679], ["Al", 0.8101, 0.5409, 0.6108], ["O", 0.2596, 0.0144, 0.8102], ["O", 0.825, 0.1438, 0.7487], ["O", 0.6174, 0.1483, 0.9917], ["Al", 0.798, 0.0421, 0.702], ["O", 0.9939, 0.0636, 0.5539], ["Al", 0.9744, 0.5819, 0.8577], ["O", 0.5184, 0.7272, 0.9534], ["O", 0.344, 0.2325, 0.8215], ["O", 0.3504, 0.4751, 0.796], ["Y", 0.5962, 0.4252, 0.5448], ["Al", 0.2538, 0.5652, 0.9012], ["Al", 0.931, 0.1999, 0.7894], ["O", 0.8335, 0.3927, 0.6315], ["O", 0.9874, 0.8145, 0.964], ["O", 0.8884, 0.35, 0.9745], ["O", 0.6181, 0.1034, 0.4642], ["O", 0.2923, 0.275, 0.4854], ["O", 0.6935, 0.3555, 0.7218], ["Al", 0.8157, 0.4104, 0.9301], ["Al", 0.3693, 0.3785, 0.8405], ["O", 0.4869, 0.4717, 0.4905], ["Y", 0.3897, 0.9108, 0.5574], ["O", 0.9659, 0.1432, 0.9391], ["O", 0.4425, 0.9435, 0.7514], ["O", 0.5363, 0.8232, 0.6774], ["O", 0.1041, 0.2839, 0.9953], ["Al", 0.0821, 0.1727, 0.5268], ["O", 0.5116, 0.3839, 0.8673], ["O", 0.978, 0.4647, 0.4834], ["O", 0.1236, 0.6372, 0.9936], ["O", 0.2672, 0.4926, 0.9546], ["O", 0.418, 0.3463, 0.5667], ["O", 0.8975, 0.7113, 0.8859], ["O", 0.1591, 0.5326, 0.5516], ["O", 0.1605, 0.1713, 0.8789], ["O", 0.8649, 0.6726, 0.6393], ["O", 0.0903, 0.2118, 0.7816], ["O", 0.0225, 0.7029, 0.7215], ["Al", 0.947, 0.9409, 0.8378], ["O", 0.627, 0.6617, 0.8628], ["O", 0.1113, 0.5821, 0.6409], ["O", 0.0058, 0.3026, 0.5502], ["O", 0.6517, 0.5547, 0.5973], ["O", 0.1979, 0.9661, 0.7034], ["O", 0.6982, 0.2814, 0.4995], ["O", 0.6644, 0.188, 0.8226], ["O", 0.0402, 0.7361, 0.5201], ["Al", 0.3597, 0.228, 0.5342], ["Y", 0.8646, 0.8003, 0.749], ["Al", 0.5673, 0.8572, 0.7322], ["O", 0.7872, 0.7334, 0.4904], ["O", 0.5992, 0.7269, 0.7635], ["Al", 0.6049, 0.9162, 0.6361], ["Al", 0.8924, 0.7016, 0.5306], ["Y", 0.1444, 0.296, 0.7061], ["O", 0.076, 0.5477, 0.8139], ["Y", 0.9497, 0.5042, 0.7558], ["O", 0.9386, 0.9654, 0.7068], ["O", 0.6862, 0.9817, 0.9433], ["O", 0.6637, 0.2455, 0.5826], ["O", 0.5377, 0.8338, 0.5934], ["Al", 0.8812, 0.9644, 0.5324], ["O", 0.5323, 0.1198, 0.8939], ["Al", 0.5108, 0.725, 0.8981], ["O", 0.4595, 0.9273, 0.4887], ["O", 0.4776, 0.1201, 0.5396], ["Y", 0.4628, 0.6439, 0.8084]]}, "definitions": "The barrier for holes is the channel's valence edge less the insulator's, and that for electrons is the insulator's conduction edge less the channel's. By our own rule, the glass's valence edge passes over one filled level for every 20 anions, which in oxides usually puts it 0.2 to 0.7 eV under the highest, and with nitrogen can put it further. Its conduction edge passes over up to as many empty levels that are spread over fewer than ten atoms.", "run_times": ["r²SCAN and HSE06 on the channel's crystal in our DFT code (8 atoms): 26 s on 16 vCPUs (Intel Xeon).", "melt, quench and vibrations of the glass with PET-MAD, 6 runs (115 atoms): 1,015 to 2,264 s each on 4 vCPUs (AMD EPYC, Intel Xeon).", "r²SCAN relaxation of the glass in our DFT code, 6 runs (115 atoms): 102 to 998 s each on 16 vCPUs (AMD EPYC, Intel Xeon).", "levels of the glass in our DFT code, once with HSE06 and twice with dielectric-dependent PBE0, 6 runs (115 atoms): 194 to 282 s each on 16 vCPUs (AMD EPYC, Intel Xeon).", "melt and quench of the insulator on the channel with PET-MAD, 10 runs (229 atoms): 695 to 1,360 s each on 16 vCPUs (AMD EPYC, Intel Xeon).", "r²SCAN relaxation of the stack in our DFT code, 10 runs (229 atoms): 89 to 233 s each on 16 vCPUs (AMD EPYC, Intel Xeon)."]}